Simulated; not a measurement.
{"material": "Cmcm V₂B₃(111) on P6/mmm LaCu₂(0001)", "family": "joints between two conductors", "design": {"substrate": "LaCu2", "film": "V2B3", "fit": 1}, "method": "One abrupt interface between two stoichiometric slabs in vacuum, at 0 K, with the film strained to the substrate. Indices are on the axes of each space group's standard setting. Each crystal was relaxed beforehand in r²SCAN+rVV10 in VASP. The learned potential PET-MAD ranked its faces and endings, and with D3 chose the arrangement, and but for magnetic metals and some other magnets set the film's thinning and inner displacements and each slab's far face, which DFT holds as they are. r²SCAN+rVV10 in our DFT code (PAW, 480 eV, dipole correction) relaxed up to 6 Å on each side of the interface, and the same atoms of each slab alone, for up to three pairs of endings. The values are those of the pair with the highest work of separation less the cost of its two cuts, which is the potential's less what the bare slabs gain in DFT.", "check_against_measurements": {"summary": "The works were compared with published values for 30 pairs. The 6 pairs of solid elements, whose values rest on estimated surface energies, were 0.27 J/m² off (root mean square), but the 24 of a metal on a carbide, nitride or boride, mostly measured as liquid drops and then raised by 28% (the median by which the solid metals' calculated surface energies exceed their liquids' measured surface tensions), were 1.3 J/m² too high on average, and their differences hardly beat predicting none (1.15 against 1.26 J/m²). The work functions of 41 faces, nearly all of elements, were 0.31 eV off, and 0.11 eV too low on average. Works between other compounds, and the distance, are unchecked. About a fifth of the library was added after this comparison: most of its magnets, ordered alloys and semimetals, every crystal of over 24 atoms, and those with Pr, Nd or a noble gas.", "properties": {"work of separation": {"bar": "missed, with an error in a change of 1.18 J/m², against a bar of 0.45 and 1.44 for predicting no change", "least_change_taken_as_resolved": "1.45 J/m²"}, "contact potential": {"bar": "missed, with an error in a change of 0.41 eV, against a bar of 0.30 and 0.82 for predicting no change", "least_change_taken_as_resolved": "0.45 eV"}}}, "warnings": ["Nothing tests how far the two crystals would react in time, or whether this interface could be grown. Other faces, endings or oxygen contents can give very different values."], "caution": "Some of these results are doubtful; see the notes after them.", "substrate": {"formula": "LaCu2", "space_group": "P6/mmm", "lattice_lengths_A": [4.283, 4.283, 3.848], "face": "(0001)", "cells_in_the_ending": 1, "outer_planes_before_relaxing": "Cu₂, La at 1.9 Å", "on_the_relaxed_bare_face": "each element's outermost atom lies at a depth of 0.0 Å for Cu and 1.8 Å for La", "bare_work_function_eV": 4.33}, "film": {"formula": "V2B3", "space_group": "Cmcm", "lattice_lengths_A": [3.02, 18.328, 2.968], "face": "(111)", "cells_in_the_ending": 1, "outer_planes_before_relaxing": "VB₂, V₂B at 0.7 Å, B at 0.9 Å, VB₂ at 1.4 Å", "on_the_relaxed_bare_face": "each element's outermost atom lies at a depth of 0.0 Å for B and 0.2 Å for V", "note": "The lattice lengths are the unstrained crystal's, and the bare levels the strained film's.", "bare_work_function_eV": 4.78}, "fit": "2 cells of V₂B₃(111) on 5 of LaCu₂(0001), with [10-1] along [11-20], in 79.4 Å² and 145 atoms; the film is strained by +1.2% and +0.5% in the plane and −0.1% along its normal", "values": {"work_of_separation_J_per_m2": 3.32, "shortest_distance_across_A": 2.0, "contact_potential_eV": 0.45}, "standard_errors": {"work_of_separation_J_per_m2": 0.01, "contact_potential_eV": 0.03}, "definitions": {"work_of_separation_J_per_m2": "The energy to part the interface into two relaxed slabs, with the film still strained.", "shortest_distance_across_A": "The shortest distance between an atom of the substrate and one of the film.", "contact_potential_eV": "The film's work function less the substrate's, on the bare faces that join.", "standard_errors": "Rough allowances for tied endings, a field in a slab, charge in r²SCAN's bands or a semimetal's gap on the k-mesh. They aren't statistical, and leave out the method's own error."}, "search": ["the learned potential PET-MAD, with D3's dispersion, relaxed 48 placings of 6 pairs of endings, and has a work of separation of 3.59 J/m² for this one", "LaCu₂ ends, before relaxing and in one cell of its face, in Cu₂, La at 1.9 Å", "V₂B₃ ends, before relaxing and in one cell of its face, in VB₂, V₂B at 0.7 Å, B at 0.9 Å, VB₂ at 1.4 Å"], "other_endings": ["in the same DFT with V₂B₃ ending in V₂B, B at 0.3 Å, VB₂ at 0.8 Å, VB₂ at 1.6 Å, which ranks 0.03 J/m² behind: contact potential +0.51 eV and work of separation 3.29 J/m², with a bare work function of 4.85 eV for V₂B₃ and B–Cu nearest across (its joined cell's furthest atom, of Cu, moved 2.09 Å; less sure, for a rearranged joined cell and a slab that may have changed form)", "in the same DFT with V₂B₃ ending in VB₂, VB₂ at 0.9 Å, V₂B at 1.5 Å, B at 1.7 Å, which ranks 0.19 J/m² behind: contact potential +0.34 eV and work of separation 3.12 J/m², with a bare work function of 4.67 eV for V₂B₃ and B–Cu nearest across (its joined cell's furthest atom, of Cu, moved 1.52 Å; less sure, for a rearranged joined cell and a slab that may have changed form)", "another pair of endings ties with the first, in this ranking or in the potential's alone, so its values could have come first"], "bonding": "shortest distance across 2.00 Å (B–Cu, the film's atom first); contacts within 1.17 times their covalent radii and 0.7 Å of both atoms' shortest: B–Cu 20.1 per nm² at 2.00–2.40 Å, V–Cu 17.6 per nm² at 2.45–2.81 Å", "structure": {"cell_A": [[4.283, 0.0, 0.0], [-2.142, 18.547, 0.0], [0.0, 0.0, 33.6]], "symbols": "La Cu Cu La Cu Cu La Cu Cu La Cu Cu La Cu Cu La Cu Cu La Cu Cu La Cu Cu La Cu Cu La Cu Cu La Cu Cu La Cu Cu La Cu Cu La Cu Cu La Cu Cu B V B B V V B B V B B V B B V V B B V B B V B B V V B B V B B V B B V V B B V B B V B B V V B B V B B V B B V V B B V B B V B B V V B B V B B V B B V V B B V B B V B B V V B B V B B V B B V V B B V B", "substrate_atoms": 45, "positions_from_the_learned_potential_A": [[-2.14, 18.54, 6.71], [0.0, 2.47, 8.34], [2.15, 1.23, 8.34], [2.13, 18.54, 10.3], [-0.06, 2.5, 11.98], [2.1, 1.18, 11.96], [4.22, 0.2, 13.93], [-0.26, 2.51, 16.07], [1.76, 1.1, 15.79], [2.14, 3.7, 6.71], [2.14, 6.18, 8.34], [0.0, 4.94, 8.34], [2.13, 3.7, 10.3], [2.04, 6.19, 12.45], [-0.09, 4.95, 12.59], [2.01, 3.37, 13.97], [1.87, 6.01, 15.08], [-0.24, 4.84, 15.3], [0.0, 7.41, 6.71], [0.0, 9.89, 8.34], [2.15, 8.65, 8.34], [-0.01, 7.41, 10.3], [-0.03, 9.93, 12.09], [2.1, 8.67, 12.08], [-0.2, 7.66, 14.07], [-0.12, 9.97, 15.89], [1.95, 8.38, 16.01], [2.14, 11.12, 6.71], [2.14, 13.6, 8.34], [0.0, 12.36, 8.34], [2.13, 11.12, 10.3], [2.25, 13.58, 12.18], [0.09, 12.37, 12.16], [2.17, 11.06, 14.09], [2.69, 13.19, 15.93], [0.57, 12.34, 16.52], [0.0, 14.83, 6.71], [0.0, 17.31, 8.34], [2.15, 16.07, 8.34], [-0.01, 14.83, 10.3], [0.09, 17.24, 12.34], [2.28, 16.04, 12.55], [0.36, 14.63, 14.26], [0.64, 17.41, 15.97], [-1.52, 16.43, 15.27], [0.64, 12.86, 26.89], [2.7, 13.67, 26.67], [1.72, 5.23, 26.72], [1.69, 8.89, 26.31], [-0.5, 9.49, 26.16], [1.67, 11.12, 26.03], [-0.47, 11.78, 26.14], [0.6, 6.06, 25.76], [2.74, 6.86, 25.46], [0.61, 7.76, 25.55], [2.8, 12.58, 24.83], [0.65, 13.45, 24.69], [-0.4, 5.05, 24.64], [-0.4, 8.52, 24.25], [1.73, 9.22, 24.15], [-0.4, 10.85, 24.0], [1.74, 11.53, 23.9], [2.81, 5.78, 23.51], [0.68, 6.63, 23.41], [2.81, 7.49, 23.32], [0.69, 12.34, 22.74], [-1.44, 13.21, 22.64], [1.77, 4.79, 22.55], [1.78, 8.31, 22.16], [-0.36, 8.97, 22.08], [1.78, 10.61, 21.91], [-0.36, 11.28, 21.83], [0.72, 5.53, 21.41], [2.87, 6.39, 21.32], [0.73, 7.25, 21.22], [2.88, 12.09, 20.68], [0.73, 12.96, 20.58], [-1.4, 13.81, 20.48], [-0.31, 8.07, 20.06], [1.83, 8.74, 19.98], [-0.32, 10.36, 19.83], [1.82, 11.03, 19.75], [2.91, 5.28, 19.31], [0.78, 6.14, 19.22], [2.92, 7.01, 19.14], [0.77, 11.84, 18.59], [-1.38, 12.7, 18.55], [0.76, 13.55, 18.37], [1.87, 7.81, 17.97], [-0.26, 8.47, 17.91], [1.88, 10.16, 17.74], [-0.31, 10.8, 17.72], [0.82, 5.04, 17.15], [2.98, 5.94, 17.27], [0.81, 6.76, 16.97], [1.71, 3.59, 26.89], [3.77, 4.4, 26.67], [0.64, 14.51, 26.72], [0.62, 18.16, 26.31], [0.57, 0.22, 26.16], [2.74, 1.84, 26.03], [0.6, 2.5, 26.14], [-0.47, 15.33, 25.76], [1.67, 16.14, 25.46], [-0.46, 17.04, 25.55], [3.88, 3.31, 24.83], [1.72, 4.18, 24.69], [-1.47, 14.32, 24.64], [-1.48, 17.8, 24.25], [0.66, 18.5, 24.15], [0.67, 1.58, 24.0], [2.81, 2.26, 23.9], [1.74, 15.05, 23.51], [-0.39, 15.91, 23.41], [1.74, 16.77, 23.32], [1.76, 3.07, 22.74], [-0.37, 3.93, 22.64], [0.7, 14.06, 22.55], [0.71, 17.58, 22.16], [-1.43, 18.24, 22.08], [2.86, 1.34, 21.89], [0.72, 2.01, 21.82], [-0.36, 14.81, 21.42], [1.79, 15.66, 21.33], [-0.35, 16.53, 21.22], [-0.32, 2.82, 20.66], [1.82, 3.69, 20.56], [-0.32, 4.54, 20.45], [-1.39, 17.34, 20.04], [0.75, 18.01, 19.97], [0.77, 1.1, 19.79], [2.91, 1.79, 19.72], [1.82, 14.54, 19.34], [-0.33, 15.4, 19.24], [1.83, 16.27, 19.13], [1.89, 2.58, 18.49], [-0.26, 3.46, 18.52], [1.89, 4.28, 18.25], [0.76, 17.03, 17.97], [-1.37, 17.73, 17.86], [3.01, 0.81, 17.8], [0.81, 1.51, 17.63], [-0.32, 14.25, 17.2], [1.83, 15.15, 17.27], [-0.32, 15.92, 17.01]], "relaxed_positions_A": [[-2.14, 18.54, 6.71], [0.0, 2.47, 8.34], [2.15, 1.23, 8.34], [2.13, 18.54, 10.3], [-0.09, 2.5, 11.97], [2.03, 1.2, 11.91], [3.99, 0.15, 13.78], [-0.3, 2.33, 16.09], [1.57, 0.79, 15.88], [2.14, 3.7, 6.71], [2.14, 6.18, 8.34], [0.0, 4.94, 8.34], [2.13, 3.7, 10.3], [2.01, 6.13, 12.51], [-0.11, 4.91, 12.55], [1.96, 3.29, 14.05], [1.84, 5.94, 15.22], [-0.25, 4.7, 15.45], [0.0, 7.41, 6.71], [0.0, 9.89, 8.34], [2.15, 8.65, 8.34], [-0.01, 7.41, 10.3], [-0.06, 9.91, 12.13], [2.08, 8.63, 12.11], [-0.21, 7.6, 14.11], [-0.12, 9.99, 15.97], [1.98, 8.39, 16.09], [2.14, 11.12, 6.71], [2.14, 13.6, 8.34], [0.0, 12.36, 8.34], [2.13, 11.12, 10.3], [2.24, 13.57, 12.25], [0.07, 12.36, 12.19], [2.11, 11.04, 14.1], [2.79, 13.16, 15.97], [0.67, 12.38, 16.63], [0.0, 14.83, 6.71], [0.0, 17.31, 8.34], [2.15, 16.07, 8.34], [-0.01, 14.83, 10.3], [-0.03, 17.22, 12.18], [2.19, 16.02, 12.36], [0.36, 14.72, 14.32], [0.87, 17.44, 16.14], [-1.29, 16.74, 15.41], [0.7, 12.89, 27.01], [2.76, 13.7, 26.78], [1.78, 5.26, 26.84], [1.75, 8.92, 26.43], [-0.44, 9.52, 26.28], [1.74, 11.15, 26.15], [-0.4, 11.81, 26.26], [0.66, 6.09, 25.87], [2.81, 6.89, 25.58], [0.68, 7.79, 25.66], [2.87, 12.61, 24.95], [0.72, 13.48, 24.81], [-0.33, 5.08, 24.76], [-0.34, 8.55, 24.37], [1.79, 9.25, 24.27], [-0.34, 10.88, 24.11], [1.8, 11.56, 24.02], [2.88, 5.81, 23.63], [0.75, 6.66, 23.53], [2.88, 7.52, 23.44], [0.76, 12.37, 22.86], [-1.37, 13.24, 22.76], [1.84, 4.82, 22.66], [1.85, 8.34, 22.27], [-0.29, 9.0, 22.2], [1.85, 10.64, 22.03], [-0.29, 11.3, 21.94], [0.79, 5.56, 21.52], [2.93, 6.42, 21.43], [0.79, 7.28, 21.33], [2.94, 12.12, 20.78], [0.8, 12.98, 20.68], [-1.34, 13.84, 20.58], [-0.26, 8.09, 20.17], [1.88, 8.76, 20.09], [-0.25, 10.39, 19.94], [1.88, 11.06, 19.86], [2.96, 5.3, 19.41], [0.84, 6.18, 19.31], [2.97, 7.04, 19.24], [0.84, 11.86, 18.69], [-1.3, 12.72, 18.65], [0.84, 13.58, 18.46], [1.92, 7.84, 18.08], [-0.21, 8.51, 18.01], [1.93, 10.17, 17.85], [-0.26, 10.83, 17.8], [0.88, 5.09, 17.24], [3.03, 5.97, 17.36], [0.87, 6.8, 17.05], [1.77, 3.62, 27.01], [3.83, 4.43, 26.78], [0.71, 14.54, 26.84], [0.68, 18.19, 26.43], [0.63, 0.25, 26.28], [2.81, 1.87, 26.15], [0.67, 2.53, 26.26], [-0.41, 15.36, 25.87], [1.73, 16.16, 25.58], [-0.39, 17.07, 25.66], [3.94, 3.34, 24.95], [1.79, 4.21, 24.81], [-1.4, 14.35, 24.76], [-1.41, 17.83, 24.37], [0.72, 18.53, 24.27], [0.73, 1.61, 24.11], [2.88, 2.29, 24.02], [1.81, 15.08, 23.63], [-0.32, 15.94, 23.53], [1.81, 16.8, 23.44], [1.83, 3.1, 22.86], [-0.3, 3.96, 22.76], [0.77, 14.09, 22.66], [0.77, 17.61, 22.27], [-1.37, 18.27, 22.2], [2.93, 1.38, 22.01], [0.78, 2.04, 21.93], [-0.29, 14.83, 21.53], [1.86, 15.69, 21.43], [-0.28, 16.55, 21.33], [-0.26, 2.85, 20.75], [1.88, 3.72, 20.66], [-0.26, 4.57, 20.55], [-1.33, 17.36, 20.16], [0.82, 18.03, 20.08], [0.83, 1.13, 19.91], [2.96, 1.82, 19.83], [1.88, 14.57, 19.45], [-0.24, 15.42, 19.34], [1.91, 16.29, 19.24], [1.96, 2.6, 18.56], [-0.19, 3.48, 18.6], [1.94, 4.31, 18.33], [0.83, 17.04, 18.1], [-1.28, 17.75, 17.97], [3.05, 0.85, 17.9], [0.87, 1.54, 17.73], [-0.24, 14.28, 17.28], [1.92, 15.16, 17.35], [-0.22, 15.94, 17.1]], "largest_force_eV_per_A": 0.045}, "notes_on_the_results": {"warnings": ["The joined cell has rearranged, moving an atom of Cu in LaCu₂ by 1.2 Å, and another search could end elsewhere.", "In the joined cell, through much of the slab of LaCu₂, some distances between neighbours have changed by about 0.3 Å beyond any strain, so it may no longer have the structure that is named."]}, "run_times": ["structure search with the learned potential PET-MAD and D3 (145 atoms): 351 s on 16 vCPUs (AMD EPYC).", "r²SCAN+rVV10 relaxation of a slab in our DFT code, 6 runs (45 to 145 atoms): 258 to 4,266 s each on 16 vCPUs (AMD EPYC, Intel Xeon).", "r²SCAN+rVV10 single point of a slab in our DFT code, 4 runs (45 to 145 atoms): 655 to 2,047 s each on 16 vCPUs (AMD EPYC, Intel Xeon).", "r²SCAN+rVV10 relaxation of a slab in our DFT code, 3 runs (100 atoms): 92 to 114 s each on 16 vCPUs (Intel Xeon).", "r²SCAN+rVV10 single point of a slab in our DFT code, 3 runs (100 atoms): 47 to 111 s each on 16 vCPUs (Intel Xeon)."]}